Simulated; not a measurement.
{"formula": "Ca5ScMg6", "space_group": "Immm", "property": "plasma frequency and Fermi velocity", "method": {"name": "r²SCAN", "program": "The DFT code and BoltzTraP2 26.3.1", "known_error": "In our tests on 28 metals, its plasma frequencies missed the measured ones by 13% in the median and were mostly too high, most of all in the magnets Fe and FeSn, at 1.7 and 2.6 times the measured."}, "notes": ["BoltzTraP2 interpolated the bands from 1734 irreducible k-points. The sums over the Fermi surface are at 300 K, without spin–orbit coupling. The plasma frequency is Drude's, unscreened. All electrons are taken to have one mean free path λ, which isn't calculated. Correlations that make electrons heavier are left out."], "structure": {"cell": {"a": 5.529, "b": 7.785, "c": 16.612}, "sites": [["Ca", "2a", 0, 0, 0], ["Ca", "4i", 0, 0, 0.3272], ["Ca", "4j", 0.5, 0, 0.1633], ["Sc", "2d", 0.5, 0, 0.5], ["Mg", "4h", 0, 0.2208, 0.5], ["Mg", "8l", 0, 0.2662, 0.1588]], "relaxed_in": "r²SCAN", "starting_structure": "a calculated one from the Alexandria database"}, "values": {"plasma_frequency_eV": 4.16, "rms_fermi_velocity_1e5_m_per_s": 5.08, "resistivity_times_mean_free_path_1e-16_ohm_m2": 15.4, "lowest_plasma_frequency_eV": 3.98, "highest_plasma_frequency_eV": 4.39, "resistivity_times_mean_free_path_along_best_axis_1e-16_ohm_m2": 14.4, "resistivity_times_mean_free_path_along_worst_axis_1e-16_ohm_m2": 16.2}, "ground_state": {"method": "r²SCAN", "program": "dft", "energy_above_hull_meV_per_atom": 45, "magnetic_order": "none"}, "notes_on_the_results": {"notes": ["The plasma frequency is 4.39 eV along a, 4.10 along c and 3.98 along b, with a root mean square of 4.16. On their own k-mesh, these sums have 0.77 states per eV and atom at the Fermi level.", "The resistivity times λ is 14.4 × 10⁻¹⁶ Ω m² along a, 15.8 along b and 16.2 along c, with a harmonic mean of 15.4."]}, "run_times": {"this_property": ["r²SCAN single point with band energies, 9 runs (12 atoms, 135 k-points): from 8 s (bands at 110 k-points) to 1.9 min (bands at 1,734 k-points) on 16 vCPUs, summing to 5.6 min.", "BoltzTraP2, band interpolation and Boltzmann transport, 5 runs (12 atoms, 10 bands): from 3 s (42 irreducible k-points) to 18 s (1,734 irreducible k-points) on 4 vCPUs (Intel Xeon), summing to 36 s.", "Together these used 92 vCPU-minutes."]}}